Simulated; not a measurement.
{"formula": "SrLaIr2Ga2", "space_group": "P-3m1", "property": "orbital make-up of the electronic states", "method": {"name": "r²SCAN, with Löwdin's projections of the states", "program": "our DFT code", "known_error": "In our tests on 61 crystals, our DFT code and VASP agreed within 0.05 eV on a centre and 1 point on a share nine times in ten, but another choice of orbitals often changes a share by 10 to 60% of itself, and typically moves a centre by 0.1 eV, or by 0.3 for an early metal's d and 0.7 for a metal's p."}, "notes": ["Our DFT code projects the states on free atoms' orbitals, made orthogonal by Löwdin's method, and our own script averages over energy, so counts and shares are approximate.", "A shell's centre is the mean energy of the middle 80% of its filled states, over all its element's atoms, and its marks are the means around their 10% and 90% points. Its count includes its share of the bonds, so a formally empty shell has one too.", "Energies are from the Fermi level, and states are counted down to −12 eV, or −17 for La 5d, Ga 4s and Ga 4p. A shell may have gaps between its marks, so its centre is a mean and needn't be a level. Weight in a distant band can pull a mark far out, and the centre too.", "Densities of states are of both spins, and are converged to about 5%, except beside narrow peaks and in dips. Those at the Fermi level are averaged over about 0.1 eV, so beside a steep edge they take in its tail.", "The rest of the states lies in shells that aren't named, such as most elements' outer s, or in no orbital, as between the atoms. Most metals' empty p shells aren't projected on, so their neighbours' counts and shares take in part of that weight.", "The empty d shell of Sr is projected on for the shares, and not for the counts.", "The d shells of Sr and La are wide enough to take in part of the neighbours' states, so their weight in the filled states and at the Fermi level can be too high.", "The f shell of La is empty in the free atom, so its count is mixed in from other states, and its weight in the filled states and at the Fermi level depends much on the projection.", "These states are calculated without spin–orbit coupling, which would split Ir 5d."], "structure": {"cell": {"a": 4.285, "c": 8.677}, "sites": [["Sr", "1a", 0, 0, 0], ["La", "1b", 0, 0, 0.5], ["Ir", "2d", "1/3", "2/3", 0.2735], ["Ga", "2d", "1/3", "2/3", 0.7449]], "relaxed_in": "r²SCAN", "starting_structure": "a calculated one from the Alexandria database"}, "values": {"filled_shells": {"La 5d": {"electrons_per_atom": 2.1, "centre_eV": -2.72, "lower_mark_eV": -6.4, "upper_mark_eV": -0.4}, "La 4f": {"electrons_per_atom": 0.2, "centre_eV": -1.88, "lower_mark_eV": -3.9, "upper_mark_eV": -0.4}, "Ir 5d": {"electrons_per_atom": 8.2, "centre_eV": -2.33, "lower_mark_eV": -3.7, "upper_mark_eV": -1.4}, "Ga 4s": {"electrons_per_atom": 1.3, "centre_eV": -6.71, "lower_mark_eV": -7.8, "upper_mark_eV": -2.4}, "Ga 4p": {"electrons_per_atom": 2.2, "centre_eV": -2.76, "lower_mark_eV": -4.9, "upper_mark_eV": -0.3}}, "states_at_the_fermi_level_per_eV_per_atom": 0.61, "mean_states_per_eV_per_atom_in_ranges_from_the_fermi_level": {"−1.5 to 0 eV": 0.47, "−0.3 to 0 eV": 0.71, "0 to 0.3 eV": 0.51, "0 to 1.5 eV": 0.7}, "shares_at_the_fermi_level_percent": {"Ga 4p": 35, "Ir 5d": 22, "La 5d": 17, "Sr 4d": 11, "Ga 4s": 3, "La 4f": 2, "the rest": 10}, "states_at_the_fermi_level_per_eV_per_atom_of_its_element": {"Sr 4d": 0.39, "La 5d": 0.63, "La 4f": 0.068, "Ir 5d": 0.41, "Ga 4s": 0.047, "Ga 4p": 0.65}}, "ground_state": {"method": "r²SCAN", "program": "our DFT code", "energy_above_hull_meV_per_atom": 20, "magnetic_order": "none"}, "notes_on_the_results": {"notes": ["Within 1.5 eV of the Fermi level the density of states, per eV and atom and averaged over about 0.1 eV, is highest (0.96) at +1.25 eV. Within 1.5 eV of the Fermi level it is lowest (0.18) at −0.55 eV."]}, "run_times": {"this_property": ["Our DFT code, r²SCAN single point with density of states, 2 runs (6 atoms, 400 k-points, 2,592-point k-mesh for the density of states): 12 to 15 s each on 16 vCPUs (AMD EPYC).", "Of these, the runs added for the analysis of the shells (methods run: r²SCAN) used 3.2 vCPU-minutes.", "Of these, the runs added for the analysis of the Fermi level (methods run: r²SCAN) used 4.0 vCPU-minutes.", "A calculation may also rest on runs that weren't added for it."]}}